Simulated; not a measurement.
{"formula": "CoHPO4·H2O", "space_group": "R-3", "property": "magnetic ground state among collinear orders", "method": {"name": "r²SCAN+U (U = 2.3 eV on Co)", "program": "dft", "known_error": "On oxides and halides with a U in our tests, it told rightly whether a magnet has a net moment or is an antiferromagnet in 158 of 184, missed measured ordered moments by 0.3 μB on average, and gave an order to 10 of 11 that really have none. Its competing phases and elements may have used any of our builds. Put on one zero, their energies agreed within 0.13 meV per atom in nine of ten, but about one magnetic run in fifty ended in another state."}, "notes": ["The moments are spins alone, and a site's is that within a sphere whose radius is about 0.4 of its atom's shortest bond.", "A label such as O2 counts that element's sites, in the structure's order.", "In our tests on oxides, the gap in r²SCAN with a U missed measured ones by 0.5 eV on average, and was about as often too wide as too narrow."], "caution": "Some of these results are doubtful; see the notes after them.", "values": {"magnetic_order": "ferrimagnetic", "kind_of_order_is_decided_in_this_method": false, "net_moment_μB_per_formula_unit": 1.0, "magnetisation_T": 0.12, "site_moments_μB": {"Co": [2.64, -2.64], "O2": [0.05, 0.0], "O3": [0.04, 0.0]}, "list_of_orders": [{"order": "spins opposed in all of the Co–Co pairs at 3.20 Å and all at 4.82 Å", "energy_meV_per_magnetic_atom": -1.4}, {"order": "the ground state's order (spins opposed in 2/3 of the Co–Co pairs at 3.20 Å and none at 4.82 Å)", "energy_meV_per_magnetic_atom": -1.2}, {"order": "spins opposed in 2/3 of the Co–Co pairs at 3.20 Å and 1/3 at 4.82 Å", "energy_meV_per_magnetic_atom": -1.2}, {"order": "spins opposed in none of the Co–Co pairs at 3.20 Å and all at 4.82 Å", "energy_meV_per_magnetic_atom": -1.2}, {"order": "parallel spins", "energy_meV_per_magnetic_atom": 0}]}, "structure": {"cell": {"a": 15.901, "c": 7.727}, "sites": [["Co", "18f", 0.0127, 0.2714, 0.188], ["H", "18f", 0.041, 0.8676, 0.3424], ["H", "18f", 0.0423, 0.8863, 1.006], ["H", "18f", 0.0374, 0.9038, 0.8131], ["P", "18f", 0.0682, 0.4937, 0.2449], ["O", "18f", 0.0001, 0.8576, 0.9056], ["O", "18f", 0.0043, 0.3861, 0.2911], ["O", "18f", 0.0246, 0.5543, 0.3092], ["O", "18f", 0.0308, 0.1646, 0.6803], ["O", "18f", 0.0837, 0.2416, 0.3856]], "relaxed_in": "r²SCAN+U (U = 2.3 eV on Co)", "starting_structure": "a measured one from the Crystallography Open Database"}, "ground_state": {"method": "r²SCAN+U", "program": "dft", "energy_above_hull_meV_per_atom": 0}, "notes_on_the_results": {"notes": ["By their coarse meshes of k-points, the list's energies can be several meV off.", "The magnetic order is undecided, since the lowest states are too close to rank with confidence. One of them has opposed spins and no net moment, and the values are for another. Spins are opposed in 2/3 of the Co–Co pairs at 3.20 Å.", "No state is clearly lower than this one, of those found from 15 collinear starts. The list's distances and energies, per Co, are from rougher runs with fewer k-points, on the structure relaxed from parallel spins. With the full k-points, and relaxed only where that promised a gain, this state lies 1.2 meV per Co below parallel spins. Relaxing this order promised next to no gain, so its structure is the one to which the parallel start relaxed. The gap depends on the order: in r²SCAN+U and on the same k-points, another state, with opposed spins and no net moment, has a gap that is 0.09 eV wider. In the rougher runs, an opposed order at −1.4 meV per Co has a gap in r²SCAN+U that is 0.16 eV wider than parallel spins'. The list leaves out further states, from −1.2 up.", "The electrons with a U may settle in several states, and this is the lowest that a search found in this cell."]}}